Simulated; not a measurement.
{"molecule": "GeF2Cl", "what": "The cross section and rate for the ionisation of chlorodifluorogermyl radical by electrons, with its polarisability, in the gas", "formula": "ClF2Ge", "about": "Each species is calculated as one molecule in vacuum, in its lowest form found. Molecules are chosen to fill series, and some have never been made.", "series": ["The ions of MF2Cl, in the gas", "The ions of GeClX2, in the gas", "The ions of GeF2X, in the gas", "The ions of GeFₙCl, in the gas", "The ions of GeF₃₋ₙClₙ, in the gas", "The ions of GeF2Clₙ, in the gas"], "method": {"structure": "The lowest form found of the neutral, a doublet, from starts that the learned potential OrbMol-v2 proposed. It was relaxed in ωB97X-D3(BJ), in PySCF.", "cross_section": "The binary-encounter-Bethe (BEB) model of Kim and Rudd (Phys. Rev. A 50, 3954), a formula with no fitted constant, on the binding and kinetic energies of Hartree–Fock orbitals from PySCF 2.15.1. Those are in def2-TZVP. The level with the largest share (93%) of the orbital that ωB97X-D3(BJ)'s ion lacks is moved to ωB97M-V's vertical ionisation energy, as is any that lies above that, and the others keep Hartree–Fock's energies, which are often too deep. The rates depend strongly on those levels, so they're rougher than the peak. It's the total over all the ions that a collision gives, but leaves out excitation followed by autoionisation. Orbitals of like energies are listed together. Atoms beyond Ne have that basis uncontracted, and SBKJC core potentials, after Huo and Kim (Chem. Phys. Lett. 319, 576). Ionisation from those cores is left out.", "on_G₀W₀'s_levels": "The same sum, on ωB97X-D3(BJ)'s orbitals in that basis, with their binding energies from PySCF's G₀W₀ (density-fitted, by analytic continuation), and with no level moved. Each estimates a band of the photoelectron spectrum, without spin–orbit coupling, though beyond about 20 eV a real band often breaks up into satellites. Levels that DFT puts deeper than 40 eV only keep DFT's energies, and are marked so. A level's make-up is Löwdin's, in the free atoms' orbitals. Each spin has levels of its own, which only roughly stand for the ion's multiplets.", "dipole_and_polarisability": "ωB97M-V without its VV10 term, in PySCF, with all electrons in x2c-TZVPPall and diffuse functions. The polarisability is the electronic part alone, from the dipole in small static fields."}, "checks_against_measurements": ["On 13 measured peak cross sections of main-group molecules (etchants, CO2 and halides of Si, Ga, Ge and Sn), BEB on Hartree–Fock's levels is off by a mean of 1.54 Å² (20.6%), and it misses the limits that were set beforehand (20% in values, 50% in their differences, and 85% of those with the right sign). Its mean signed error is -9.8%, and its largest is 3.71 Å². Its differences between related molecules are 38% off, and 10 of the 11 that are clearly not zero have the right sign. On those 13, BEB on G₀W₀'s levels is off by 22.7%, and misses the limits too. On 7 more (alcohols, oxides of nitrogen and C2H2), which are too few to judge, the two are off by 12.5% and 20.6%, or 16.1% and 19.5% with a rough value for SiMe4.", "The rates, and the cross sections away from the peak, aren't checked.", "On 240 measured photoelectron bands up to 20 eV, of 50 small closed-shell molecules with no metal (matched in order), G₀W₀ is off by a mean of 0.24 eV (1.6%) and at most 1.0 eV, which passes the limit of 3% that was set beforehand. On 58 measured first bands of closed shells, many with heavy atoms, G₀W₀ is off by a mean of 0.15 eV (1.3%) and at most 0.5 eV, which passes the limit of 3% that was set beforehand. Radicals' aren't checked.", "On 16 measured polarisabilities (of hydrides, halides, three metallocenes and OsO4), ωB97M-V is off by a mean of 0.31 Å³ (3.6%), which passes the limit of 6% that was set beforehand, as do its trends. It had no case like this one, so this counts as unchecked."], "vertical_ionisation_energy_eV": {"ωB97M-V": 10.69, "PBE0-D3(BJ)": 10.71, "r²SCAN-D4": 10.68, "B2GP-PLYP-D3(BJ)": 10.66, "CCSD(T)": 10.66}, "Hartree–Fock_orbitals_[binding_eV,kinetic_eV,electrons]": [[11.8, 29.8, 1, "moved to the ionisation energy"], [13.6, 24.2, 3], [13.9, 24.7, 1], [15.3, 36.6, 1], [16.4, 43.1, 1], [17.4, 84.8, 3], [18.0, 80.3, 2], [18.5, 74.4, 4], [19.2, 77.8, 1], [20.9, 57.4, 1], [22.0, 53.1, 1], [30.5, 14.5, 2], [42.8, 103.8, 3], [43.4, 101.7, 1], [715.6, 1013.4, 4]], "BEB_cross_section_Å²": {"12 eV": 0.0775, "15 eV": 0.44, "20 eV": 1.68, "30 eV": 4.05, "50 eV": 6.32, "70 eV": 7.05, "100 eV": 7.17, "200 eV": 6.07, "500 eV": 3.76, "1000 eV": 2.33}, "its_peak": {"eV": 90, "Å²": 7.2}, "BEB_rate_coefficient_for_Maxwellian_electrons_m³_per_s": {"kT = 2 eV": {"value": 6.8e-17, "with_the_methods'_highest_and_lowest_ionisation_energies": [6.7e-17, 6.9e-17]}, "kT = 3 eV": {"value": 7.3e-16, "with_the_methods'_highest_and_lowest_ionisation_energies": [7.2e-16, 7.3e-16]}, "kT = 5 eV": {"value": 6.1e-15, "with_the_methods'_highest_and_lowest_ionisation_energies": [6.1e-15, 6.1e-15]}, "kT = 10 eV": {"value": 3.9e-14, "with_the_methods'_highest_and_lowest_ionisation_energies": [3.9e-14, 3.9e-14]}}, "on_G₀W₀'s_levels": {"G₀W₀_levels_[binding_eV,kinetic_eV,electrons,make-up]": [[10.9, 35.6, 1, "30% Ge 4s, 25% Ge 4p"], [12.9, 26.7, 3, "93% Cl 3p"], [13.1, 27.7, 1, "88% Cl 3p"], [14.5, 53.3, 1, "47% F 2p, 44% Cl 3p"], [15.0, 61.9, 1, "61% F 2p, 32% Cl 3p"], [15.2, 85.9, 3, "98% F 2p"], [15.6, 83.5, 1, "97% F 2p"], [15.9, 73.8, 1, "87% F 2p"], [16.2, 71.8, 1, "84% F 2p"], [16.3, 60.2, 2, "66% F 2p"], [16.6, 75.6, 1, "87% F 2p"], [17.1, 77.8, 1, "88% F 2p"], [19.2, 51.8, 1, "53% F 2p, 25% Ge 4s"], [19.7, 47.7, 1, "47% F 2p, 31% Ge 4s"], [26.1, 14.8, 2, "83% Cl 3s"], [36.6, 104.4, 3, "89% F 2s"], [37.2, 100.8, 1, "86% F 2s"], [673.9, 1012.9, 4, "100% F 1s", "DFT's"]], "BEB_cross_section_Å²": {"12 eV": 0.0558, "15 eV": 0.534, "20 eV": 2.17, "30 eV": 4.85, "50 eV": 7.33, "70 eV": 8.1, "100 eV": 8.17, "200 eV": 6.86, "500 eV": 4.23, "1000 eV": 2.62}, "its_peak": {"eV": 87, "Å²": 8.22}, "BEB_rate_coefficient_for_Maxwellian_electrons_m³_per_s": {"kT = 2 eV": 8e-17, "kT = 3 eV": 8.9e-16, "kT = 5 eV": 7.5e-15, "kT = 10 eV": 4.7e-14}, "agreement": "Its first level, at 10.89 eV, is 2% above ωB97M-V's vertical ionisation energy. Its peak is 14% above that on Hartree–Fock's levels, and its rate at kT = 3 eV is 23% above theirs."}, "in_ωB97M-V": {"dipole_moment_D": 2.01, "mean_polarisability_Å³": 6.63}, "atoms_in_ωB97X-D3(BJ)_Å": "Ge 0.000 0.000 0.000; F 1.322 -0.866 -0.700; F 0.568 1.626 0.143; Cl -0.333 -0.759 1.966", "run_times": ["ωB97X-D3(BJ) relaxations of a neutral species, with its vibrations, and its single points in four functionals and with spin–orbit coupling, and its ions at that structure, its Hartree–Fock orbitals and its dipole in small fields, in PySCF (4 atoms): 299 s on 4 vCPUs (AMD EPYC).", "ωB97X-D3(BJ) single points of a neutral and its cation, with the neutral's Hartree–Fock orbitals and G0W0 levels, in PySCF (4 atoms): 69 s on 4 vCPUs (Intel Xeon)."]}